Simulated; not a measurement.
{"formula": "Ba3GdInS6", "space_group": "R-3c", "property": "Bader charges", "method": {"name": "r²SCAN+rVV10, with Bader's analysis of the density", "program": "our DFT code", "known_error": "In our tests on over 100 crystals, our DFT code's and VASP's mean charges of an element differed by 0.01 e in the median, and by about 0.3 e at most, in perchlorates, where our DFT code's match a calculation with all the electrons."}, "notes": ["A Bader charge is not an oxidation state: in a salt it's usually smaller, and in an alloy it also counts how the atoms share the space.", "Our own script averages the atoms' charges, and gives any maximum of the density on a bond between two like atoms of a non-metal or metalloid to those atoms.", "The remaining notes are on the crystal's structure and ground state.", "The gap in r²SCAN+rVV10 is typically 20 to 30% too narrow, by our tests.", "r²SCAN+rVV10 can choose the wrong magnetic order, or give one to a crystal that really has none."], "caution": "The crystal's structure or ground state is in some doubt; see the notes after the results.", "values": {"mean_charges_e": {"Ba": 1.49, "Gd": 1.9, "In": 1.39, "S": -1.3}, "mean_basin_volumes_Å3": {"Ba": 26.3, "Gd": 17.6, "In": 14.5, "S": 30.3}}, "structure": {"cell": {"a": 12.107, "c": 13.84}, "sites": [["Ba", "18e", 0.3805, 0, 0.25], ["Gd", "6a", 0, 0, 0.25], ["In", "6b", 0, 0, 0], ["S", "36f", 0.0274, 0.1841, 0.3836]], "relaxed_in": "r²SCAN+rVV10", "starting_structure": "a measured one from the Crystallography Open Database"}, "ground_state": {"method": "r²SCAN+rVV10", "program": "our DFT code", "energy_above_hull_meV_per_atom": 0, "magnetic_order": "ferromagnetic", "kind_of_order_is_decided_in_this_method": false}, "notes_on_the_results": {"notes": ["The remaining notes are on the crystal's structure and ground state.", "The magnetic order is undecided, since the lowest states are too close to rank with confidence."]}, "run_times": {"this_property": ["Our DFT code, r²SCAN+rVV10 single point with Bader charges (22 atoms, 80 k-points, spin-polarised): 40 s on 16 vCPUs (AMD EPYC)."]}}